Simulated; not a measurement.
{"formula": "Bi2Ti2O7", "space_group": "C2/m", "property": "electronic permittivity and Born charges", "method": {"name": "HSE06 perturbation theory, with the ions held, on the structure from r²SCAN", "program": "dft", "known_error": "In our tests of HSE06 on 19 crystals without moments, the electronic permittivity was typically 2% from the measured one, and at worst 35% too low."}, "notes": ["The indices and the reflectance, at normal incidence, hold well below the gap and above the vibrations, and the polarisability is by Clausius and Mossotti's relation. A single permittivity is a mean over directions, and the single index and the reflectance follow from the mean electronic permittivity. The principal indices are listed lowest first, and the birefringence is their spread.", "Tensors have x along a and y in the plane of a and b, and a Born tensor is that of the atom at its site's listed position, with a row for each direction of the field. An element's sites are numbered in the structure's order.", "The structure's stability wasn't tested in HSE06.", "The values leave out spin–orbit coupling.", "The remaining notes are on the crystal's structure and ground state.", "With spin–orbit coupling a gap in r²SCAN is usually too narrow, so it needn't be nearer the real one than the gap without."], "structure": {"cell": {"a": 7.599, "b": 8.202, "c": 5.18, "beta": 96.19}, "sites": [["Bi", "4g", 0, 0.2845, 0], ["Ti", "4i", 0.2391, 0, 0.4595], ["O", "2c", 0, 0, 0.5], ["O", "4i", 0.3922, 0, 0.7719], ["O", "8j", 0.2254, 0.3278, 0.7408]], "relaxed_in": "r²SCAN", "starting_structure": "a calculated one from the Alexandria database"}, "values": {"electronic_permittivity": 4.73, "refractive_index": 2.17, "principal_refractive_indices": [2.13, 2.176, 2.217], "birefringence": 0.087, "reflectance_below_the_gap": 0.137, "electronic_polarisability_Å3_per_formula_unit": 21.2, "electronic_permittivity_tensor": [[4.88, 0, -0.07], [0, 4.54, 0], [-0.07, 0, 4.78]], "born_charges_e": [{"site": "Bi", "mean": 4.65, "tensor": [[5.62, 0, -0.19], [0, 3.93, 0], [0.06, 0, 4.39]]}, {"site": "Ti", "mean": 4.75, "tensor": [[4.54, 0, 0.06], [0, 4.71, 0], [-0.38, 0, 5.0]]}, {"site": "O1", "mean": -2.7, "tensor": [[-5.56, 0, 0.73], [0, -1.23, 0], [1.44, 0, -1.32]]}, {"site": "O2", "mean": -2.76, "tensor": [[-2.01, 0, -1.41], [0, -2.6, 0], [-1.55, 0, -3.66]]}, {"site": "O3", "mean": -2.65, "tensor": [[-2.69, -0.34, 0.59], [0.06, -2.71, 1.49], [0.58, 1.52, -2.54]]}]}, "ground_state": {"method": "r²SCAN", "program": "dft", "energy_above_hull_meV_per_atom": 47, "magnetic_order": "none"}, "notes_on_the_results": {"notes": ["The remaining notes are on the crystal's structure and ground state.", "Another structure of this formula, one from the Materials Project in space group Pna2_1, lies 29 meV per atom below the crystal.", "Without spin–orbit coupling, a wide gap in r²SCAN of an oxide of Bi is typically within about 10% of the measured edge of absorption."]}, "run_times": {"this_property": ["HSE06 single point (11 atoms, 16 k-points): 13 s on 16 vCPUs (AMD EPYC).", "HSE06 DFPT permittivity and Born charges with their ground state, 2 runs (11 atoms): 2.5 min (16 k-points) and 4.5 min (60 k-points) on 16 vCPUs (AMD EPYC).", "Together these used 1.9 vCPU-hours."]}}